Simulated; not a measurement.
{"formula": "CaMgAgZn2", "space_group": "Imm2", "property": "relaxed structure and formation energy", "method": {"name": "r²SCAN", "program": "dft", "known_error": "On alloys and other crystals with few anions or none in our tests, it missed measured formation enthalpies by 0.05 eV per atom and volumes by 1.5% on average. Its competing phases and elements may have used any of our builds. Put on one zero, their energies agreed within 0.13 meV per atom in nine of ten, but about one magnetic run in fifty ended in another state."}, "notes": ["The hull is built from a list of measured and predicted phases of these elements, in the same method. Most of those were relaxed by a learned potential and then loosely by DFT, which in a few left the potential's cell as it was.", "In our tests the cohesive energies of 22 transition metals missed by 0.4 eV per atom on average, and a compound carries its elements' errors in proportion.", "The states at the Fermi level are averaged over about 0.1 eV.", "A label such as Zn1 counts that element's sites, in the structure's order.", "Our list of phases has no other structure of this formula, so none was compared."], "structure": {"cell": {"a": 4.191, "b": 4.118, "c": 12.054}, "sites": [["Ca", "2a", 0, 0, 0], ["Mg", "2b", 0, 0.5, 0.2525], ["Ag", "2a", 0, 0, 0.6102], ["Zn", "2a", 0, 0, 0.3966], ["Zn", "2b", 0, 0.5, 0.7633]], "relaxed_in": "r²SCAN", "before_relaxation": {"source": "a calculated one from the Alexandria database", "space_group": "Imm2", "cell": {"a": 3.853, "b": 4.416, "c": 12.511}, "sites": [["Ca", "2a", 0, 0, 0], ["Mg", "2b", 0, 0.5, 0.2563], ["Ag", "2a", 0, 0, 0.5985], ["Zn", "2a", 0, 0, 0.3881], ["Zn", "2b", 0, 0.5, 0.7374]]}}, "values": {"formation_energy_eV_per_atom": -0.205, "energy_above_hull_meV_per_atom": 70, "cohesive_energy_eV_per_atom": 2.13, "band_gap_eV": 0.0, "states_at_fermi_level_per_eV_per_atom": 0.5, "unenhanced_sommerfeld_coefficient_mJ_per_K2_per_mol_of_atoms": 1.17, "density_g_per_cm3": 4.84, "volume_Å3_per_atom": 20.8, "magnetic_order": "none", "dimensions_of_bonding": 3, "is_polar": true, "nearest_neighbours_Å": {"Ag–Zn": 2.57, "Zn–Zn": 2.64, "Mg–Zn": 2.69, "Ca–Zn": 3.19}, "neighbours": {"Ca": "6 Zn (4 at 3.19 and 2 at 3.52 Å), 4 Ag at 3.22 Å and 4 Mg (2 at 3.65 and 2 at 3.67 Å)", "Mg": "6 Zn (2 at 2.69 and 4 at 2.94 Å), 2 Ag at 2.71 Å and 4 Ca (2 at 3.65 and 2 at 3.67 Å)", "Ag": "3 Zn (1 at 2.57 and 2 at 2.77 Å), 2 Mg at 2.71 Å and 4 Ca at 3.22 Å", "Zn1": "1 Ag at 2.57 Å, 2 Zn at 2.64 Å, 2 Mg at 2.69 Å and 4 Ca at 3.19 Å", "Zn2": "2 Zn at 2.64 Å, 2 Ag at 2.77 Å, 4 Mg at 2.94 Å and 2 Ca at 3.52 Å"}, "lowest_mixture_of_other_formulas": [{"formula": "CaZn2", "space_group": "Imma", "share_of_atoms": 0.6, "formation_energy_eV_per_atom": -0.318, "structure_is_from": "the Materials Project"}, {"formula": "MgAg", "space_group": "Pm-3m", "share_of_atoms": 0.4, "formation_energy_eV_per_atom": -0.211, "structure_is_from": "the Materials Project"}], "energy_above_that_mixture_meV_per_atom": 70}, "notes_on_the_results": {"notes": ["DFT reaches this structure both by itself and after a learned potential has taken the relaxation's first steps. No distortion of lower symmetry was looked for, except any that an order of spins or orbitals brings, so the crystal may be unstable against one.", "The formation energy is relative to fcc Ca, hcp Mg, fcc Ag and hcp Zn.", "No lower state came from starting with parallel spins."]}, "run_times": {"relaxation_and_ground_state": ["The learned potential PET-MAD, first guess at the structure, which DFT may not use (5 atoms): 11 s on 4 vCPUs (Intel Xeon).", "r²SCAN single point, 10 runs (5 atoms): from 7 s (288 k-points, light settings) to 17 s (320 k-points, spin-polarised, light settings) on 4 vCPUs (AMD EPYC), summing to 2.1 min.", "r²SCAN relaxation, 3 runs (5 atoms): from 16 s (144 k-points, 7 steps) to 34 s (392 k-points, 9 steps) on 4 vCPUs (AMD EPYC), summing to 68 s.", "r²SCAN relaxation, 2 runs (5 atoms): 16 s (768 k-points, 7 steps) and 24 s (972 k-points, 10 steps) on 16 vCPUs (AMD EPYC).", "r²SCAN single point with band energies (5 atoms, 400 k-points, bands at 327 k-points): 19 s on 4 vCPUs (AMD EPYC).", "Together these used 26 vCPU-minutes."]}}